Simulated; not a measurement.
{"formula": "K2CeSi3O9", "space_group": "P6_3/m", "property": "relaxed structure and formation energy", "method": {"name": "r²SCAN", "program": "dft", "known_error": "On oxides and halides in our tests, it missed measured formation enthalpies by 0.07 eV per atom and volumes by 1% on average. Its competing phases and elements may have used any of our builds. Put on one zero, their energies agreed within 0.13 meV per atom in nine of ten, but about one magnetic run in fifty ended in another state."}, "notes": ["A learned potential took the relaxation's first steps, and DFT finished it. No distortion of lower symmetry was looked for, except any that an order of spins or orbitals brings, so the crystal may be unstable against one.", "The hull is built from a list of measured and predicted phases of these elements, in the same method. Most of those were relaxed by a learned potential and then loosely by DFT, which in a few left the potential's cell as it was.", "A label such as O1 counts that element's sites, in the structure's order.", "The formation energy is relative to bcc K, fcc Ce, diamond Si and O₂ molecules.", "Our list of phases has no other structure of this formula, so none was compared.", "The gap in r²SCAN is typically 20 to 30% too narrow, by our tests."], "structure": {"cell": {"a": 7.074, "c": 10.53}, "sites": [["K", "4f", "1/3", "2/3", 0.0517], ["Ce", "2b", 0, 0, 0], ["Si", "6h", 0.3955, 0.1202, 0.25], ["O", "6h", 0.481, 0.3833, 0.25], ["O", "12i", 0.0106, 0.7435, 0.6204]], "relaxed_in": "r²SCAN", "before_relaxation": {"source": "a guess, made by putting other elements into another crystal's structure, and relaxing or resizing it with learned potentials", "space_group": "P6_3/m", "cell": {"a": 7.095, "c": 10.519}, "sites": [["K", "4f", "1/3", "2/3", 0.052], ["Ce", "2b", 0, 0, 0], ["Si", "6h", 0.3965, 0.1218, 0.25], ["O", "6h", 0.4819, 0.3842, 0.25], ["O", "12i", 0.0153, 0.7454, 0.6194]]}}, "values": {"formation_energy_eV_per_atom": -3.009, "energy_above_hull_meV_per_atom": 0, "cohesive_energy_eV_per_atom": 6.03, "band_gap_eV": 2.38, "gap_is_direct": true, "least_direct_gap_eV": 2.38, "density_g_per_cm3": 3.25, "volume_Å3_per_atom": 15.21, "magnetic_order": "none", "dimensions_of_bonding": 3, "is_polar": false, "nearest_neighbours_Å": {"Si–O": 1.61, "Ce–O": 2.25, "K–O": 2.79}, "neighbours": {"K": "9 O (3 at 2.79, 3 at 3.17 and 3 at 3.40 Å) [3 more O at 3.52 Å]", "Ce": "6 O at 2.25 Å [CeO₆ octahedron]", "Si": "4 O (2 at 1.61, 1 at 1.64 and 1 at 1.65 Å) [SiO₄ tetrahedron, angles 106 to 116°]", "O1": "2 Si at 1.64 and 1.65 Å (134° apart) and 2 K at 3.40 Å", "O2": "1 Si at 1.61 Å, 1 Ce at 2.25 Å and 2 K at 2.79 and 3.17 Å"}, "shortest_distances_of_other_pairs_Å": {"Si–Si": 3.03, "Ce–Si": 3.62, "K–Si": 3.63}, "lowest_mixture_of_other_formulas": [{"formula": "K2Si2O5", "space_group": "P2_1/c", "share_of_atoms": 0.45, "formation_energy_eV_per_atom": -2.738, "structure_is_by_analogy": true}, {"formula": "K2CeSi6O15", "space_group": "C2/c", "share_of_atoms": 0.4, "formation_energy_eV_per_atom": -3.024, "structure_is_from": "the Materials Project"}, {"formula": "CeO2", "space_group": "Fm-3m", "share_of_atoms": 0.15, "formation_energy_eV_per_atom": -3.718, "structure_is_from": "the Materials Project"}], "energy_above_that_mixture_meV_per_atom": -9}, "notes_on_the_results": {"notes": ["Through its 6 O, Ce shares corners with 6 Si. Through its 4 O, Si shares corners with 2 Ce and 2 Si (Si–O–Si 134°). That count leaves out K.", "The K₂Si₂O₅ in the mixture lies 4 meV per atom below a measured form, which is in space group Cc (COD 2003026).", "The relaxed crystal is itself among the listed phases, one built by analogy with a form of K₂ZrSi₃O₉.", "No moments survive from a start with parallel spins.", "The band gap is direct, at M. The conduction bands are as low at K, to within 0.01 eV."]}, "run_times": {"relaxation_and_ground_state": ["The learned potential PET-MAD, first guess at the structure, which DFT may not use (30 atoms): 13 s on 4 vCPUs (AMD EPYC).", "r²SCAN single point, 2 runs (30 atoms): 13 s (48 k-points, spin-polarised) and 13 s (108 k-points) on 16 vCPUs (Intel Xeon).", "r²SCAN relaxation (30 atoms, 48 k-points, 5 steps): 19 s on 16 vCPUs (Intel Xeon).", "r²SCAN single point with band energies, 2 runs (30 atoms, 48 k-points): 9 s (bands at 13 k-points) and 17 s (bands at 26 k-points) on 16 vCPUs (Intel Xeon).", "Together these used 20 vCPU-minutes."]}}